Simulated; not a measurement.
{"formula": "VN", "space_group": "I4_1md", "property": "spin–orbit splittings at the band edges", "method": {"name": "r²SCAN with spin–orbit coupling", "program": "dft", "known_error": "In our tests on 11 semiconductors with no atom heavier than tellurium, r²SCAN's split-off energies were typically 5% under the measured ones (in Carrier and Wei, arXiv:cond-mat/0403409), while its gaps are usually too narrow, and its spin splittings have had only one test against measurement (Sakano et al., arXiv:1205.3005)."}, "notes": ["The bands, and so the gap, were made self-consistent with spin–orbit coupling, with no atom moved.", "Coordinates of k are in the reciprocal axes of the conventional cell."], "caution": "The crystal's structure or ground state is in some doubt; see the notes after the results.", "values": {"r²SCAN_gap_without_the_coupling_eV": 0.1, "r²SCAN_gap_with_the_coupling_eV": 0.07, "valence_top_at": "near k = (0.3, 0, 1)", "conduction_bottom_at": "near k = (0.24, 0.24, 0)", "valence_spin_splitting_meV": 45, "conduction_spin_splitting_meV": 15}, "measured": ["Measured on VN (NaCl type, Fm-3m): band gap 0 eV (a metal, no gap)."], "structure": {"cell": {"a": 2.672, "c": 9.495}, "sites": [["V", "4a", 0, 0, 0], ["N", "4a", 0, 0, 0.4177]], "relaxed_in": "r²SCAN", "starting_structure": "a guess, made by putting other elements into a known structure and scaling its cell"}, "ground_state": {"method": "r²SCAN", "program": "dft", "energy_above_hull_meV_per_atom": 26, "magnetic_order": "none"}, "notes_on_the_results": {"notes": ["Without the coupling, neither edge is a threefold level that lies clear of the other bands, so no split-off energy is given.", "Spins at the valence edge: the band's two branches lie 45 meV apart. The edge is a valley away from the k-points at which time reversal makes them meet, so it has no linear coefficient.", "Spins at the conduction edge: the band's two branches lie 15 meV apart. The edge is a valley away from the k-points at which time reversal makes them meet, so it has no linear coefficient. Of such points the band comes nearest to the edge at the zone-boundary point k = (0.5, 0, 0.5), 327 meV higher, near which its branches part by 2αk, with α of 0.06 eV Å roughly across [3 0 1] and next to nothing along it.", "The remaining notes are on the crystal's structure and ground state.", "The crystal lies 26 meV per atom above another structure of this formula, one from the Materials Project in space group P-6m2.", "In r²SCAN, a gap as narrow as this crystal's is often half the real one, or less."]}, "run_times": {"this_property": ["r²SCAN+SOC single point with band energies (4 atoms, 400 k-points, with a search for the band edges over many further k-points): 13 s on 4 vCPUs (AMD EPYC)."]}}